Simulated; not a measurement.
{"formula": "La6PdSn2", "space_group": "P-62m", "property": "relaxed structure and formation energy", "method": {"name": "r²SCAN", "program": "dft", "known_error": "On alloys and other crystals with few anions or none in our tests, it missed measured formation enthalpies by 0.05 eV per atom and volumes by 1.5% on average. Its competing phases and elements may have used any of our builds. Put on one zero, their energies agreed within 0.13 meV per atom in nine of ten, but about one magnetic run in fifty ended in another state."}, "notes": ["A learned potential took the relaxation's first steps, and DFT finished it. No distortion of lower symmetry was looked for, except any that an order of spins or orbitals brings, so the crystal may be unstable against one.", "The values with spin–orbit coupling rest on a further run, with no atom moved and the spins started along c. All the others leave it out.", "The hull is built from a list of measured and predicted phases of these elements, in the same method. Most of those were relaxed by a learned potential and then loosely by DFT, which in a few left the potential's cell as it was.", "In our tests the cohesive energies of 22 transition metals missed by 0.4 eV per atom on average, and a compound carries its elements' errors in proportion.", "The states at the Fermi level are averaged over about 0.1 eV.", "A label such as La1 counts that element's sites, in the structure's order.", "The formation energy is relative to double hcp La, fcc Pd (ferromagnetic in r²SCAN, unlike the real metal; the moments lower that metal by about 10 meV per Pd atom) and grey Sn.", "Our list of phases has no other structure of this formula, so none was compared.", "r²SCAN puts grey tin, the reference for Sn, about 0.1 eV per atom too far below white tin, the metal (against the real difference in Mehl et al., arXiv:2010.07168). So a metal's formation energy can be about 0.1 eV too high for each Sn atom, as our fit to measured intermetallics also finds, with a wide scatter. That changes its energy above the hull only where elemental Sn is a competing phase.", "r²SCAN can give a metal moments that are too large, or that the real one lacks, and can choose the wrong order."], "caution": "Some of these results are doubtful; see the notes after them.", "structure": {"cell": {"a": 8.737, "c": 4.413}, "sites": [["La", "3f", 0.4136, 0, 0], ["La", "3g", 0.7565, 0, 0.5], ["Pd", "1a", 0, 0, 0], ["Sn", "2d", "1/3", "2/3", 0.5]], "relaxed_in": "r²SCAN", "before_relaxation": {"source": "a calculated one from the Alexandria database", "space_group": "P-62m", "cell": {"a": 8.672, "c": 4.394}, "sites": [["La", "3f", 0.4153, 0, 0], ["La", "3g", 0.7554, 0, 0.5], ["Pd", "1a", 0, 0, 0], ["Sn", "2d", "1/3", "2/3", 0.5]]}}, "values": {"formation_energy_eV_per_atom": -0.669, "energy_above_hull_meV_per_atom": 22, "cohesive_energy_eV_per_atom": 4.47, "band_gap_eV": 0.0, "states_at_fermi_level_per_eV_per_atom": 0.9, "unenhanced_sommerfeld_coefficient_mJ_per_K2_per_mol_of_atoms": 2.11, "density_g_per_cm3": 6.7, "volume_Å3_per_atom": 32.42, "magnetic_order": "antiferromagnetic", "kind_of_order_is_decided_in_this_method": false, "net_moment_μB_per_formula_unit": 0.0, "formation_energy_with_spin_orbit_eV_per_atom": -0.671, "band_gap_with_spin_orbit_eV": 0.0, "states_at_fermi_level_with_spin_orbit_per_eV_per_atom": 0.9, "dimensions_of_bonding": 3, "is_polar": false, "nearest_neighbours_Å": {"La–Pd": 3.07, "La–Sn": 3.37}, "neighbours": {"La1": "4 Sn at 3.44 Å, 1 Pd at 3.61 Å and 6 La (2 at 3.72 and 4 at 3.84 Å)", "La2": "2 Pd at 3.07 Å (92° apart), 2 Sn at 3.37 Å and 8 La (2 at 3.69, 2 at 3.72 and 4 at 3.84 Å)", "Pd": "9 La (6 at 3.07 and 3 at 3.61 Å)", "Sn": "9 La (3 at 3.37 and 6 at 3.44 Å)"}, "lowest_mixture_of_other_formulas": [{"formula": "La5Sn3", "space_group": "P6_3/mcm", "share_of_atoms": 0.518, "formation_energy_eV_per_atom": -0.832, "structure_is_from": "the Materials Project"}, {"formula": "La7Pd3", "space_group": "P6_3mc", "share_of_atoms": 0.37, "formation_energy_eV_per_atom": -0.534, "structure_is_from": "the Materials Project"}, {"formula": "La3Sn", "space_group": "Pm-3m", "share_of_atoms": 0.111, "formation_energy_eV_per_atom": -0.556, "structure_is_from": "the Materials Project"}], "energy_above_that_mixture_meV_per_atom": 22}, "notes_on_the_results": {"notes": ["The relaxed crystal is itself among the listed phases, one from Alexandria.", "The magnetic order is undecided, since the lowest states are too close to rank with confidence.", "In its magnetic order, a distortion strains the crystal by up to 0.2% and shifts atoms by up to 0.02 Å, which is averaged out in the structure that is given."]}, "run_times": {"relaxation_and_ground_state": ["The learned potential PET-MAD, first guess at the structure, which DFT may not use (9 atoms): 9 s on 4 vCPUs (Intel Xeon).", "r²SCAN single point, 6 runs: from 14 s (9 atoms, 128 k-points, light settings) to 2.7 min (18 atoms, 4×4×4 k-mesh, spin-polarised, light settings) on 4 vCPUs (AMD EPYC), summing to 7.1 min.", "r²SCAN single point, 6 runs (spin-polarised): from 36 s (18 atoms, 64 k-points, light settings) to 2.6 min (18 atoms, 198 k-points) on 16 vCPUs (AMD EPYC), summing to 7.5 min.", "r²SCAN relaxation, 2 runs (spin-polarised, 4 steps): 37 s (9 atoms, 225 k-points) and 3.4 min (18 atoms, 198 k-points) on 16 vCPUs (AMD EPYC).", "r²SCAN single point with band energies (18 atoms, 198 k-points, bands at 150 k-points, spin-polarised): 5.4 min on 16 vCPUs (AMD EPYC).", "r²SCAN single point with density of states (18 atoms, 32 k-points, 256-point k-mesh for the density of states, spin-polarised): 1.7 min on 16 vCPUs (AMD EPYC).", "r²SCAN+SOC single point with density of states (18 atoms, 32 k-points, 256-point k-mesh for the density of states): 4.1 min on 16 vCPUs (AMD EPYC).", "Together these used 6.5 vCPU-hours."]}}